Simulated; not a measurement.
{"material": "amorphous Sn₅₉Hf₂₉In₁₂ oxide", "family": "amorphous oxide semiconductors", "design": {"base": "Sn", "second": "In", "second_percent": 12, "third": "Hf", "third_percent": 29, "fourth": null, "fourth_percent": 0}, "nominal_atomic_percent": {"Hf": 9.86, "In": 4.08, "O": 65.99, "Sn": 20.07}, "method": "One cell of this glass, which learned potentials quenched from the melt and DFT then relaxed. One cell's values scatter about the glass's. Springs kept the hot anions from pairing. So fast a quench leaves more disorder than a real glass has, and the composition may really crystallise or unmix. VASP then calculated the cells in r²SCAN+rVV10 at one k-point, without spin. A cell counts as relaxed if no force is over 0.15 eV/Å. A learned potential proposes how the ions follow a strain or a field, and directions in which it slides are pinned. That can leave one cell's modulus a fifth too high. The moduli are Voigt's averages, an upper bound. Neighbours are counted within 1.32 times the cation's usual distance to its three nearest anions, and their means are over the cations. The mean bond length averages each kind of bond's median. The formation energy is from the elements' crystals and molecules, whose runs had their own cutoff and k-meshes, with no correction. The electrons' responses are plain r²SCAN's. ε∞ is from our DFT code, by perturbation theory on a 3×3×3 mesh, with the cells as VASP had relaxed them. The ions' part of κ is VASP's, with Born charges from a finite field at one k-point. The spectrum is VASP's, of independent electrons on a 3×3×3 mesh, with the empty bands raised by HSE06's shift. Tauc's line is fitted where α is 30,000 to 200,000 per cm, and no gap is given where it ends well below the cells' lowest transitions. The index is at 633 nm, from our DFT code's ε∞, with that spectrum's dispersion.", "check_against_measurements": {"summary": "Against measurements on dense films and bulk glasses of oxides and oxynitrides, this method's mean error, and its root-mean-square error in a change, were: density 1% low and 5% (45 cases); Young's modulus 18% low and 21% (29 cases); index 1% high and 3% (34 cases); dielectric constant κ 3% low and 37% (76 cases); Tauc gap 13% low and 23% (31 cases, and 1 with no value). Over amorphous materials of all sorts, they were 1% high and 2% for 50 bond lengths, and 1% high and 13% for 53 coordination numbers. No formation energy or thermal conductivity was compared. Those cases had ε∞ from VASP's finite field at one k-point, so the index and κ with our DFT code's ε∞ haven't been compared with measurements.", "properties": {"density": {"bar": "met", "least_change_taken_as_resolved": "12%"}, "Young's modulus": {"bar": "missed, with an error in a change of 21% (23% among films), against a bar of 11% and 64% for predicting no change", "least_change_taken_as_resolved": "26%"}, "refractive index": {"bar": "missed, with an error in a change of 4.1% among films, against a bar of 3.5% and 19% for predicting no change", "least_change_taken_as_resolved": "7%"}, "dielectric constant κ": {"bar": "missed, with an error in a change of 37% (45% among films), against a bar of 15% and 90% for predicting no change", "least_change_taken_as_resolved": "57%"}, "mean bond length": {"bar": "missed, with an error in a change of 2.7% among films, against a bar of 2% and 22% for predicting no change", "least_change_taken_as_resolved": "4%"}, "mean coordination number": {"bar": "missed, with an error in a change of 13% (15% among films), against a bar of 10% and 69% for predicting no change", "least_change_taken_as_resolved": "17%"}}}, "atoms_in_the_cell": {"Hf": 10, "In": 4, "O": 66, "Sn": 20}, "density_g_per_cm3": 7.587, "youngs_modulus_gpa": 121.438, "mean_coordination": 6.206, "mean_bond_length_angstrom": 2.092, "formation_energy_ev_per_atom": -2.325, "static_dielectric_constant": 17.458, "refractive_index": 2.139, "bulk_modulus_gpa": 129.013, "shear_modulus_gpa": 45.208, "electronic_dielectric_constant": 4.401, "hse06_gap_between_levels_at_gamma_ev": 2.843, "failures": [], "structure_from_the_learned_potential": {"cubic_cell_side_angstrom": 10.751, "positions_angstrom": {"Hf": [[0.16, 8.911, 6.624], [1.436, 5.371, 7.68], [7.393, 6.338, 6.679], [7.176, 2.29, 2.262], [0.889, 8.395, 1.694], [9.89, 7.106, 9.606], [7.242, 4.72, 9.74], [3.34, 10.344, 6.996], [3.941, 2.896, 2.474], [6.657, 5.515, 3.307]], "In": [[1.897, 0.319, 4.157], [5.152, 10.281, 9.791], [2.487, 5.512, 3.99], [1.828, 5.356, 0.558]], "O": [[4.6, 8.922, 3.573], [9.972, 8.822, 2.679], [7.494, 2.287, 4.331], [5.008, 3.89, 9.553], [0.358, 5.035, 3.234], [10.614, 0.251, 7.402], [10.44, 7.521, 5.077], [3.16, 7.102, 0.379], [0.499, 3.45, 7.842], [8.663, 8.501, 0.311], [2.254, 7.304, 2.73], [3.006, 4.552, 1.986], [5.424, 6.755, 6.985], [3.06, 9.957, 10.645], [0.815, 8.348, 10.253], [8.172, 4.113, 2.584], [1.681, 9.523, 8.177], [6.483, 4.858, 5.198], [6.717, 4.58, 7.735], [0.217, 1.547, 4.693], [8.844, 4.944, 6.131], [3.401, 3.551, 4.357], [8.246, 6.494, 8.583], [0.06, 3.771, 0.892], [7.488, 9.664, 3.221], [4.608, 6.253, 3.581], [8.369, 8.192, 6.49], [8.468, 5.834, 0.211], [6.703, 8.942, 9.064], [5.686, 2.277, 6.533], [5.837, 6.256, 9.8], [5.381, 8.955, 0.666], [6.218, 6.801, 1.719], [0.124, 10.39, 0.739], [1.555, 1.437, 9.914], [2.217, 1.732, 2.628], [8.984, 1.11, 2.656], [3.848, 1.864, 0.598], [0.197, 5.391, 9.409], [2.058, 9.904, 2.444], [9.845, 1.343, 9.834], [8.768, 3.485, 9.126], [9.759, 9.897, 5.12], [3.376, 4.148, 7.341], [0.337, 7.128, 7.676], [4.959, 9.417, 6.026], [2.142, 3.99, 9.74], [5.504, 1.198, 2.879], [2.929, 6.441, 8.608], [5.735, 3.802, 2.555], [9.596, 9.145, 8.557], [3.898, 0.731, 5.071], [7.103, 3.079, 0.29], [4.141, 9.02, 8.359], [7.421, 0.552, 0.67], [6.776, 7.309, 4.758], [7.003, 0.691, 8.46], [1.06, 4.825, 5.761], [2.903, 6.723, 5.688], [7.283, 10.671, 5.694], [1.859, 9.662, 5.703], [0.103, 6.576, 0.977], [2.321, 1.583, 6.781], [4.142, 0.939, 8.526], [8.979, 2.123, 6.426], [8.703, 6.375, 3.415]], "Sn": [[2.151, 0.601, 0.99], [4.647, 7.553, 5.234], [7.327, 3.289, 6.115], [7.928, 1.711, 9.822], [0.031, 3.24, 9.757], [9.642, 5.168, 1.797], [5.665, 10.515, 4.33], [3.497, 2.561, 9.49], [8.826, 10.129, 1.589], [8.632, 8.334, 4.291], [10.201, 5.572, 4.874], [0.313, 1.992, 6.607], [2.724, 8.266, 9.509], [3.873, 2.667, 6.015], [4.294, 7.662, 2.01], [4.67, 5.44, 8.282], [0.249, 10.468, 9.388], [6.834, 7.73, 10.736], [7.736, 9.767, 7.572], [8.928, 0.91, 4.699]]}}, "structure_relaxed_by_dft": {"cubic_cell_side_angstrom": 10.749, "positions_angstrom": {"Hf": [[0.16, 8.916, 6.616], [1.447, 5.38, 7.676], [7.402, 6.337, 6.672], [7.181, 2.285, 2.26], [0.919, 8.378, 1.683], [9.876, 7.104, 9.608], [7.239, 4.715, 9.748], [3.334, 10.345, 6.991], [3.938, 2.91, 2.459], [6.662, 5.511, 3.309]], "In": [[1.898, 0.314, 4.14], [5.131, 10.274, 9.802], [2.487, 5.507, 4.005], [1.826, 5.355, 0.533]], "O": [[4.6, 8.923, 3.589], [9.987, 8.801, 2.667], [7.517, 2.311, 4.327], [5.016, 3.879, 9.548], [0.359, 5.012, 3.234], [10.618, 0.26, 7.39], [10.436, 7.513, 5.087], [3.086, 7.162, 0.424], [0.487, 3.47, 7.834], [8.651, 8.494, 0.301], [2.247, 7.303, 2.782], [3.011, 4.567, 1.966], [5.436, 6.756, 6.999], [3.047, 9.971, 10.62], [0.787, 8.364, 10.236], [8.166, 4.116, 2.569], [1.673, 9.523, 8.162], [6.478, 4.858, 5.201], [6.719, 4.577, 7.733], [0.222, 1.555, 4.684], [8.846, 4.943, 6.128], [3.4, 3.547, 4.35], [8.243, 6.492, 8.577], [0.054, 3.761, 0.888], [7.483, 9.623, 3.189], [4.607, 6.247, 3.602], [8.363, 8.195, 6.483], [8.471, 5.836, 0.211], [6.692, 8.953, 9.077], [5.69, 2.269, 6.516], [5.834, 6.257, 9.806], [5.357, 8.949, 0.684], [6.197, 6.787, 1.722], [0.126, 10.396, 0.739], [1.549, 1.444, 9.9], [2.212, 1.738, 2.62], [8.97, 1.084, 2.664], [3.854, 1.863, 0.592], [0.211, 5.4, 9.417], [2.084, 9.896, 2.427], [9.838, 1.342, 9.822], [8.766, 3.493, 9.13], [9.765, 9.893, 5.107], [3.381, 4.153, 7.332], [0.349, 7.128, 7.671], [4.968, 9.419, 6.041], [2.145, 3.984, 9.722], [5.508, 1.2, 2.895], [2.935, 6.422, 8.651], [5.736, 3.796, 2.559], [9.584, 9.152, 8.549], [3.89, 0.725, 5.084], [7.098, 3.076, 0.294], [4.133, 9.014, 8.359], [7.433, 0.551, 0.662], [6.786, 7.299, 4.755], [7.017, 0.705, 8.431], [1.068, 4.807, 5.757], [2.909, 6.707, 5.727], [7.294, 10.658, 5.676], [1.856, 9.661, 5.69], [0.103, 6.577, 0.987], [2.322, 1.591, 6.806], [4.152, 0.937, 8.515], [8.984, 2.129, 6.434], [8.702, 6.368, 3.41]], "Sn": [[2.14, 0.606, 0.98], [4.648, 7.548, 5.255], [7.329, 3.289, 6.117], [7.924, 1.714, 9.812], [0.03, 3.235, 9.752], [9.646, 5.165, 1.797], [5.666, 10.51, 4.335], [3.499, 2.556, 9.478], [8.83, 10.111, 1.587], [8.637, 8.328, 4.277], [10.208, 5.566, 4.873], [0.32, 2.008, 6.597], [2.704, 8.268, 9.5], [3.873, 2.666, 6.012], [4.284, 7.662, 2.036], [4.678, 5.435, 8.284], [0.244, 10.469, 9.378], [6.817, 7.731, 10.747], [7.726, 9.763, 7.575], [8.936, 0.918, 4.71]]}}, "run_times": ["r²SCAN response to a field in our DFT code, 4 runs (100 atoms): 34 to 42 s each on one H100."]}